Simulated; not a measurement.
{"fragment": "SiHN(CH3)2", "formula": "SiC2H7N", "face": "C54-TiSi₂(111)", "about": "Part of a network of reactions for the thermal atomic layer deposition of TiSi2 on itself. The slab was cut from the crystal at rev-vdW-DF2's lattice (a = 4.805, b = 8.267, c = 8.541 Å), and is 6.9 Å thick, with its lowest 42% of atoms held and Si outermost. In rev-vdW-DF2 it had the lowest surface energy of 26 endings of 9 low-index faces that aren't polar, each in its smallest cell, at chemical potentials midway between those of the film's equilibria with its two neighbouring solids. In rev-vdW-DF2's tests of this slab with Cl, CO and an adatom, a finer k-mesh than the energies' moved an energy of adsorption by up to 0.01 eV (1.1%), a wider cell (where the site was the same) by 0.006 eV (0.5%), and more held layers by 0.04 eV (3.5%), where the percentages are of those energies' mean size. The film is taken to be this form of the crystal, though it may grow in another, or be amorphous.", "method": "Plane-wave PAW DFT. rev-vdW-DF2 made the structures and vibrations, from starts that learned potentials proposed, and r²SCAN+rVV10, optB88-vdW and RPBE are single points on those structures. optB88-vdW is close kin to rev-vdW-DF2, so their agreement shows little, and RPBE has no dispersion, so it binds large fragments too weakly. A star marks what is adsorbed. Each fragment is alone in its cell on a clean face, where a film that grows is crowded and rough. Energies are electronic, with no zero-point energy unless they say so. The slab is Ti24Si48, with its lowest 30 atoms held, in a cell of 1.36 nm² by 25 Å, with a dipole correction. Its k-mesh is 2×2 shifted for structures and 3×3 for energies, which are extrapolated from a Gaussian smearing of 0.2 eV. Each energy had a search for lower electronic states. rev-vdW-DF2's also tested for a magnet, and the other methods have spin only where it found one. Free molecules and solids were relaxed in rev-vdW-DF2 too, in cells and meshes of their own, and each method has one cutoff for them and the slab. Atoms count as bonded within 1.22 times the sum of their covalent radii plus 0.1 Å, and hollows of different stacking aren't told apart. Wavenumbers are with the slab held still, so by the reduced mass the stretch of a bond to one of its atoms is too low, by up to about half where that atom is much the lighter.", "search": "The learned potential PET-MAD relaxed 112 starts, which were made by docking it at random sites. It then tried 64 changes to the lowest. Another learned potential relaxed 144 more starts. DFT relaxed 5 of the proposed structures.", "known_errors": ["Against 9 binding energies of H, O and small molecules on Ru, Rh and Ir, derived from measurements, the mean absolute error was 0.33 eV (29% of the mean size) in rev-vdW-DF2, 0.49 (43%) in r²SCAN+rVV10, 0.33 (29%) in optB88-vdW and 0.29 (25%) in RPBE. In rev-vdW-DF2, all of them were too strong. RPBE's error is mostly that of NH₃ and two alkanes, which it binds too weakly or not at all. In rev-vdW-DF2, 7 differences between them of over 0.2 eV (0.61 on average) were 25% off, and 100% had the right sign. So rev-vdW-DF2 missed our pass mark (0.2 eV and 25%, with differences under 50% off and 85% right in sign). Trends between faces are barely tested. No measured case had a halogen, a precursor or a large ligand, or was on Mo or a compound.", "A random 75 early fragments were searched again, about three times as hard and from another seed. In rev-vdW-DF2 that found a state over 0.1 eV lower (3% of a mean formation energy) in 6 of them, by at most 0.8 eV. The larger ones among them had had about 50 to 65 starts on PET-MAD, where later ones have 112."], "first_starts_that_became_something_else_on_PET-MAD": {"N(CH3)2* + SiH*": 1}, "formation_energy_eV": {"reaction": "2 CH4(g) + NH3(g) + SiH4(g) → SiHN(CH3)2* + 4 H2(g)", "rev-vdW-DF2": 0.79, "r²SCAN+rVV10": 1.03, "optB88-vdW": 0.81, "RPBE": 1.88, "range": "1.09 eV, 97% of their mean size (0.24 eV without RPBE)", "signs": "agree"}, "in_rev-vdW-DF2": {"bonded": "Si to 2 Si and 1 Ti", "bonds_to_the_slab_Å": {"Si10–Si(s)": [2.53, 2.7], "Si10–Ti(s)": [2.54]}, "own_bonds_Å": {"C1–N5": 1.46, "N5–C6": 1.46, "N5–Si10": 1.72, "Si10–H11": 1.5}, "bader_charge_e": 0.0, "bader_charges_e": {"C1": 0.34, "N5": -1.43, "C6": 0.35, "Si10": 1.34}, "work_function_eV": {"clean": 4.68, "with_it": 4.13}, "d_band_centre_of_the_bonded_atoms_when_clean_eV": 1.13, "largest_move_of_a_slab_atom_Å": 0.07, "wavenumbers_cm-1": "36 48 61 119 143 193 203 215 290 349 399 512 655 863 975 1045 1077 1123 1160 1264 1392 1415 1421 1435 1443 1466 2081 2890 2899 2932 2940 3008 3029", "poses_and_their_eV_above_it_on_the_structures_mesh": [["Si to 2 Si and 1 Ti", 0.0], ["N to 1 Si; Si to 3 Si and 1 Ti", 0.0], ["N to 1 Si; Si to 2 Si and 1 Ti", 0.03], ["Si to 2 Si and 1 Ti", 0.04], ["Si to 2 Si and 2 Ti; H to 1 Ti", 0.34]], "structure_Å": "C1 0.00 0.00 3.05; H2 0.71 0.73 3.48; H3 -0.87 -0.07 3.73; H4 -0.35 0.39 2.09; N5 0.61 -1.31 2.89; C6 1.02 -1.90 4.16; H7 0.15 -2.00 4.84; H8 1.77 -1.28 4.67; H9 1.45 -2.90 4.00; Si10 0.85 -2.11 1.38; H11 1.25 -3.48 1.85; Ti(s) 0.59 -1.17 -0.97; Si(s) 2.52 -2.69 -0.66; Si(s) -1.11 -2.89 -0.01"}, "run_times": ["a search for a fragment's poses with the learned potential PET-MAD (83 atoms): 689 s on 16 vCPUs (AMD EPYC).", "relaxations with a learned potential, and not DFT (83 atoms): 29 s on one shared H100.", "rev-vdW-DF2 relaxation of a slab, 6 runs (72 to 83 atoms): 25 to 272 s each on 16 vCPUs (AMD EPYC).", "rev-vdW-DF2 single point on a slab, with a search for lower electronic states, 4 runs (72 to 83 atoms): 14 to 436 s each on 16 vCPUs (AMD EPYC, Intel Xeon).", "r²SCAN+rVV10 single point on a slab, with a search for lower electronic states, 2 runs (72 to 83 atoms): 85 to 155 s each on 16 vCPUs (AMD EPYC, Intel Xeon).", "optB88-vdW single point on a slab, with a search for lower electronic states, 2 runs (72 to 83 atoms): 27 to 49 s each on 16 vCPUs (AMD EPYC).", "RPBE single point on a slab, with a search for lower electronic states, 2 runs (72 to 83 atoms): 19 to 44 s each on 16 vCPUs (AMD EPYC).", "rev-vdW-DF2 force constants of an adsorbate by finite differences in the DFT code, 2 runs (83 atoms): 381 to 570 s each on 16 vCPUs (AMD EPYC)."]}